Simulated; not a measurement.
{"formula": "AgZn2InTe4", "space_group": "I-42m", "property": "point defect", "of": {"defect": "Zn vacancy"}, "method": {"name": "HSE06 supercell at one k-point, with the atoms held where r²SCAN+rVV10 left them after a search in PBEsol, and corrected for its size", "program": "VASP 6.6.1, with our DFT code for the band gap and the permittivities, and pydefect 0.10.1 for the correction"}, "notes": ["Charges from +4 to −2 were calculated, in a supercell of 48 atoms whose images lie 11.7 Å apart. There, at one mean-value k-point, away from Γ, VASP relaxed 26 defect structures with PBEsol, and then, with r²SCAN+rVV10, the best at each charge that the defect held. A relaxation stops, often at its first step in the second functional, once it is predicted to gain under 4 meV more in the first or 8 meV in the second, and that gain is counted. One that runs out of steps may have up to 50 meV left. The size correction (after Kumagai and Oba) uses a static permittivity of 11.1 to 11.4 by axis.", "At a charge of 0 or above, the vacancy's holes can bond the anions around it in many ways. So further starting structures brought those anions together, or moved one towards the empty site. The most promising new structures, if any, were also relaxed in r²SCAN+rVV10, and count where it finds them clearly lower. A still lower one isn't ruled out.", "The remaining notes are on the crystal's structure and ground state.", "r²SCAN+rVV10 puts Cu's and Ag's filled d levels too high, so such a compound's gap is typically 0.6 to 1.1 eV too narrow, and can close.", "With spin–orbit coupling a gap in r²SCAN+rVV10 is usually too narrow, so it needn't be nearer the real one than the gap without."], "caution": "Some of these results are doubtful; see the notes after them.", "structure": {"cell": {"a": 6.259, "c": 12.526}, "sites": [["Ag", "2a", 0, 0, 0], ["Zn", "4d", 0, 0.5, 0.25], ["In", "2b", 0, 0, 0.5], ["Te", "8i", 0.2472, 0.2472, 0.1335]], "relaxed_in": "r²SCAN+rVV10", "starting_structure": "a calculated one from the Materials Project"}, "values": {"host_band_gap_eV": 1.53, "stable_charges": [0, -1, -2], "transition_levels": [{"charges": "0/-1", "above_valence_band_eV": null, "below_conduction_band_eV": null}, {"charges": "-1/-2", "above_valence_band_eV": null, "below_conduction_band_eV": null}]}, "ground_state": {"method": "r²SCAN+rVV10", "program": "our DFT code", "energy_above_hull_meV_per_atom": 10, "magnetic_order": "none"}, "notes_on_the_results": {"notes": ["VASP then ran HSE06 on three of the defect's structures and on the perfect cell, with the atoms held. Those are the states that were stable in r²SCAN or might become so, and the hybrid hasn't tested any other charge. The valence-band top is the perfect cell's highest level, moved by r²SCAN's step from its k-point to the true top, and the gap of 1.5 eV is HSE06's by our DFT code. These values leave out spin–orbit coupling, which narrows the ground state's gap by 0.24 eV.", "A carrier that is widely spread in r²SCAN isn't shown to be localised in the hybrid. In so small a cell its exchange with itself and the size correction then make its level too deep, so that isn't settled. In our tests such acceptors came out 0.15 to 0.35 eV deeper than measured.", "As the Fermi level rises through the gap, the defect's charge goes from 0 to −1, then −2. (0/−1) isn't settled, and came out 0.25 eV above the valence-band top and 1.28 eV below the conduction-band bottom. (−1/−2) isn't settled, and came out 0.43 eV above the valence-band top and 1.10 eV below the conduction-band bottom. No positive state was found to be stable in the gap.", "Counting from the valence-band top, the study from r²SCAN+rVV10's energies, in the same gap, has (0/−1) at 0.12 eV; (−1/−2) at 0.28 eV.", "At a charge of −2, its 4 nearest Te (at first 2.65 Å away) move about 0.2 Å inwards. At a charge of −1, with one unpaired electron and 57% of the atoms' spin on five Te, its 4 nearest Te (at first 2.65 Å away) move about 0.2 Å inwards. At a charge of 0, its 4 nearest Te (at first 2.65 Å away) move by 0.1 to 0.7 Å inwards, and two Te have formed a bond of 2.85 Å."], "on_the_method": {"known_error": "This sort of defect wasn't checked systematically, but donors' levels deeper than 0.1 eV were 0.3 eV from measured ones on average, and anion vacancies' 0.5 eV."}}, "run_times": {"this_property": ["Our DFT code, r²SCAN single point, 2 runs (8 atoms): 7 s (36 k-points) and 28 s (147 k-points) on 4 vCPUs.", "Our DFT code, r²SCAN single point with band energies, 2 runs (8 atoms, 36 k-points): 11 s (bands at 10 k-points) and 14 s (bands at 39 k-points) on 4 vCPUs (Intel Xeon 6975P-C).", "Our DFT code, HSE06 single point with band energies (8 atoms, 75 k-points, bands at 3 k-points): 88 s on 16 vCPUs (AMD EPYC).", "Our DFT code, r²SCAN single point with band energies (8 atoms, 75 k-points, bands at 4 k-points): 11 s on 4 vCPUs (AMD EPYC).", "Our DFT code, r²SCAN DFPT Γ-point phonons, permittivity and Born charges with their ground state (8 atoms, 5×5×5 k-mesh, 7×7×7 k-mesh for the density and further k-points of its own for the field's response): 1.7 min on 16 vCPUs (AMD EPYC).", "pydefect, finite-size charge corrections, 29 runs: 2 to 3 s each on 4 vCPUs (AMD EPYC), summing to 68 s.", "Its runs, timed or not, include those on the perfect crystal, and the semilocal search for the defect's structures."]}}